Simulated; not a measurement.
{"title": "The residual resistivity of Mo (bcc) with Nb on sites of Mo, 12.0 for each 100 of all its sites", "composition, at.%": {"Mo": 88.0, "Nb": 12.0}, "the perfect crystal": "Mo (bcc), Im-3m (229)", "series": ["The residual resistivity of Mo (bcc) with Nb on sites of Mo", "The residual resistivity of Mo (bcc) with defects, about 12 for each 100 of all the crystal's sites", "The residual resistivity of metals with Nb on sites of the host, about 12 for each 100 of all the crystal's sites"], "method": "The Kubo–Greenwood formula, summed by our own script on the levels and velocities of plane-wave PAW DFT in VASP 6.6.1, in r²SCAN, PBEsol and LDA, all on structures that PBEsol relaxed at 400 eV on 2×2×2 k-points. Each method has one self-consistent run on each cell, on 8 other inequivalent k-points, at 400 eV, with a Gaussian smearing of 0.1 eV and the PBE PAW datasets Nb_pv and Mo. The runs have no spin, and no moments were tried. A periodic cell conducts perfectly by itself, so each one's conductivity, as a mean over directions, was summed with an added scattering rate η of 0.1 to 0.5 eV (a Lorentzian's half width), and fitted to 1/(ρ + aη) + cη. The result is the cells' mean ρ, and the extrapolation is our own. The atoms are at rest, so it leaves out phonons, as well as grain boundaries, surfaces, spin–orbit coupling and localisation beyond the cell.", "structures found by": "Three supercells of different shapes each had 200 Mo sites. In each, 24 random Mo atoms were replaced by Nb. Each cell was shaken and relaxed on the learned potential PET-MAD, and PBEsol then relaxed its atoms and its cell. The disorder is frozen in, and wasn't annealed. We didn't calculate whether the crystal would hold so much, or would hold it in this form, so a real film may instead have other defects, clusters or a second phase.", "our tests": "We compared about 680 of our results with about 3 defects for each 100 sites, in PBEsol, with the dilute limit by another method and program, which they needn't match exactly. In hosts with ample carriers, about 530 defects with no spin gave a median of 0.99 times that limit, with four fifths between 0.78 and 1.22 times, and all between 0.3 and 2.5. Another 70 weak scatterers, whose limit is under 5 µΩ·cm, gave 0.8 to 2.3 times, and 34 that were run with spin 0.2 to 1.9. In semimetals and other hosts with few carriers, 46 gave 0.1 to 3.3 times. That leaves out the cases that we call unresolved and ten whose guests lay in another place, and no larger amount was compared. The functionals share these errors, so their spread is no bound on them.", "lab check": "This method narrowly passed its lab check on crystals. r²SCAN (or PBEsol, for three with moments) was off by a factor of 1.32 on average, where our limit for passing is 1.35, against the measured residual resistivities of 21 crystals with 2 to 26% of vacancies or solutes. It gave 0.6 to 1.3 times the measured value, but 3.5 times for one nitride whose perfect crystal is unstable. It put in the right order all ten pairs that differ only in amount, and whose measured values differ by over 20%. None had interstitials or exchanged atoms, and none was of NiAl, TiN, Ru, Mo, Rh or Ir.", "results": {"r²SCAN": {"the residual resistivity, in µΩ·cm": 3.1, "the same from each cell alone, µΩ·cm": [3.3, 3.0, 3.1], "the same from η of 0.2 to 0.6 eV, µΩ·cm": 3.7, "the same for the perfect crystal, which should give zero, µΩ·cm": 0.1, "states at the Fermi level, per eV and atom": 0.49, "the perfect crystal's states there": 0.52}, "PBEsol": {"the residual resistivity, in µΩ·cm": 3.0, "the same from each cell alone, µΩ·cm": [3.3, 2.9, 2.9], "the same from η of 0.2 to 0.6 eV, µΩ·cm": 3.6, "the same for the perfect crystal, which should give zero, µΩ·cm": 0.1, "states at the Fermi level, per eV and atom": 0.52, "the perfect crystal's states there": 0.57}, "LDA": {"the residual resistivity, in µΩ·cm": 3.0, "the same from each cell alone, µΩ·cm": [3.1, 2.9, 2.9], "the same from η of 0.2 to 0.6 eV, µΩ·cm": 3.5, "the same for the perfect crystal, which should give zero, µΩ·cm": 0.1, "states at the Fermi level, per eV and atom": 0.53, "the perfect crystal's states there": 0.57}}, "the methods' range, as % of their mean": 3, "the resistivity over the number of defects for each 100 of all the sites, µΩ·cm": {"r²SCAN": 0.26, "PBEsol": 0.25, "LDA": 0.25}, "each element's rough share of the states at the Fermi level within the atoms' spheres, in r²SCAN, %": {"Mo": 90, "Nb": 10}, "the relaxed cells, in PBEsol": {"density, g/cm³": 10.3, "the perfect crystal's density, g/cm³": 10.5, "swelling over the perfect crystal with as many sites, % by volume (unsure by 0.5 points or more)": 1.7, "the largest principal strain of any cell against the perfect crystal, at equal volumes, % (unsure by up to 2 points)": 0.1, "rms move of the atoms from their sites, Å": 0.03, "shortest and typical distance from an atom of the first element to the nearest of the second, Å": {"Nb–Nb": [2.73, 2.95], "Nb–Mo": [2.68, 2.71], "Mo–Mo": [2.66, 2.69]}}, "the first cell": {"vectors, Å": [[-3.124, -6.277, -12.554], [3.138, -12.554, 6.274], [-14.15, -1.565, 4.728]], "atoms, Å": [["Nb", -1.57, -14.13, -7.86], ["Nb", -12.57, -12.55, -6.26], ["Nb", -12.57, -18.83, 0.02], ["Nb", -9.41, -15.68, -3.12], ["Nb", -14.13, -14.11, -1.53], ["Nb", -9.41, -9.4, -6.27], ["Nb", -1.57, -7.86, -7.86], ["Nb", 0.0, -12.56, -3.13], ["Nb", -6.29, -15.7, 3.14], ["Nb", -0.01, -12.56, 0.0], ["Nb", -14.14, -7.81, -1.56], ["Nb", -12.54, -9.41, 0.02], ["Nb", -3.16, -6.28, -3.14], ["Nb", -3.15, -12.56, 3.15], ["Nb", -12.58, -9.39, 3.15], ["Nb", -11.0, -11.0, 4.73], ["Nb", -3.15, -6.28, 0.01], ["Nb", -6.29, -12.56, 6.29], ["Nb", -9.43, -6.27, 3.15], ["Nb", -6.29, -6.27, 3.14], ["Nb", -1.56, -1.57, -1.56], ["Nb", -9.43, -12.56, 9.43], ["Nb", -6.29, -9.42, 6.28], ["Nb", -1.58, -7.84, 4.72], ["Mo", -9.4, -18.84, -3.11], ["Mo", -7.79, -17.27, -4.68], ["Mo", -6.28, -15.7, -6.26], ["Mo", -6.27, -18.83, -3.13], ["Mo", -4.68, -17.26, -4.7], ["Mo", -3.14, -15.72, -6.24], ["Mo", -1.56, -17.27, -4.69], ["Mo", -14.14, -14.12, -4.69], ["Mo", -14.15, -17.26, -1.54], ["Mo", -12.55, -15.69, -3.13], ["Mo", -11.0, -14.1, -4.68], ["Mo", -9.42, -12.55, -6.26], ["Mo", -7.81, -10.97, -7.84], ["Mo", -6.27, -9.4, -9.4], ["Mo", -4.7, -7.84, -10.98], ["Mo", -10.97, -17.24, -1.53], ["Mo", -7.82, -14.09, -4.69], ["Mo", -6.28, -12.54, -6.25], ["Mo", -4.7, -10.97, -7.84], ["Mo", -3.15, -9.43, -9.42], ["Mo", -7.82, -17.26, -1.54], ["Mo", -6.26, -15.69, -3.13], ["Mo", -4.71, -14.12, -4.69], ["Mo", -3.14, -12.53, -6.25], ["Mo", -1.56, -10.97, -7.86], ["Mo", -4.7, -17.26, -1.57], ["Mo", -3.14, -15.7, -3.12], ["Mo", -1.58, -14.15, -4.7], ["Mo", -0.01, -15.69, -3.12], ["Mo", -15.7, -9.42, -6.27], ["Mo", -14.1, -7.86, -7.83], ["Mo", -14.15, -10.98, -4.7], ["Mo", -12.56, -9.4, -6.27], ["Mo", -10.99, -7.81, -7.84], ["Mo", -12.54, -12.54, -3.14], ["Mo", -10.99, -10.97, -4.66], ["Mo", -7.83, -7.82, -7.85], ["Mo", -6.28, -6.27, -9.4], ["Mo", -12.54, -15.7, 0.03], ["Mo", -10.99, -14.1, -1.54], ["Mo", -9.41, -12.54, -3.11], ["Mo", -7.83, -10.99, -4.68], ["Mo", -6.27, -9.41, -6.27], ["Mo", -4.71, -7.84, -7.85], ["Mo", -3.16, -6.28, -9.41], ["Mo", -10.99, -17.24, 1.61], ["Mo", -9.41, -15.69, 0.02], ["Mo", -7.83, -14.11, -1.55], ["Mo", -6.28, -12.55, -3.13], ["Mo", -4.71, -10.98, -4.7], ["Mo", -3.16, -9.42, -6.27], ["Mo", -7.87, -17.27, 1.57], ["Mo", -6.27, -15.69, 0.0], ["Mo", -4.71, -14.13, -1.57], ["Mo", -3.16, -12.56, -3.12], ["Mo", -1.59, -10.97, -4.7], ["Mo", -3.14, -15.7, 0.0], ["Mo", -1.59, -14.16, -1.56], ["Mo", -0.01, -15.7, 0.0], ["Mo", -14.11, -7.84, -4.7], ["Mo", -12.55, -6.27, -6.26], ["Mo", -14.14, -10.99, -1.55], ["Mo", -12.55, -9.41, -3.14], ["Mo", -10.99, -7.83, -4.69], ["Mo", -9.42, -6.26, -6.27], ["Mo", -12.54, -12.54, 0.0], ["Mo", -10.97, -10.99, -1.56], ["Mo", -9.42, -9.41, -3.13], ["Mo", -7.84, -7.84, -4.69], ["Mo", -6.29, -6.27, -6.27], ["Mo", -4.71, -4.71, -7.84], ["Mo", -12.55, -15.71, 3.17], ["Mo", -10.99, -14.13, 1.58], ["Mo", -9.41, -12.55, 0.02], ["Mo", -7.85, -10.98, -1.56], ["Mo", -6.28, -9.42, -3.13], ["Mo", -4.72, -7.86, -4.72], ["Mo", -3.16, -6.27, -6.26], ["Mo", -9.43, -15.69, 3.15], ["Mo", -7.87, -14.11, 1.57], ["Mo", -6.29, -12.55, -0.01], ["Mo", -4.72, -11.0, -1.57], ["Mo", -3.15, -9.43, -3.14], ["Mo", -1.57, -7.86, -4.71], ["Mo", -4.72, -14.12, 1.55], ["Mo", -3.16, -12.56, 0.0], ["Mo", -1.6, -10.97, -1.57], ["Mo", -0.02, -9.43, -3.13], ["Mo", -1.57, -14.15, 1.58], ["Mo", 1.59, -14.13, 1.58], ["Mo", -15.72, -6.26, -3.13], ["Mo", -12.55, -6.26, -3.14], ["Mo", -10.97, -7.83, -1.58], ["Mo", -9.42, -6.28, -3.13], ["Mo", -7.84, -4.72, -4.71], ["Mo", -12.56, -12.55, 3.14], ["Mo", -10.97, -11.01, 1.58], ["Mo", -9.4, -9.42, 0.0], ["Mo", -7.86, -7.85, -1.57], ["Mo", -6.3, -6.28, -3.14], ["Mo", -4.72, -4.7, -4.72], ["Mo", -11.01, -14.13, 4.71], ["Mo", -9.41, -12.57, 3.14], ["Mo", -7.84, -10.99, 1.56], ["Mo", -6.28, -9.42, 0.0], ["Mo", -4.74, -7.87, -1.57], ["Mo", -1.57, -4.68, -4.71], ["Mo", -9.43, -15.69, 6.29], ["Mo", -7.88, -14.13, 4.72], ["Mo", -6.29, -12.55, 3.13], ["Mo", -4.72, -10.98, 1.55], ["Mo", -3.16, -9.42, 0.0], ["Mo", -1.56, -7.87, -1.56], ["Mo", -4.7, -14.14, 4.73], ["Mo", -1.58, -10.97, 1.57], ["Mo", -0.02, -9.42, 0.02], ["Mo", -1.56, -14.13, 4.73], ["Mo", -0.01, -12.55, 3.14], ["Mo", 1.57, -10.99, 1.59], ["Mo", -14.15, -4.69, -1.55], ["Mo", -14.17, -7.82, 1.6], ["Mo", -12.56, -6.25, 0.02], ["Mo", -11.01, -4.72, -1.55], ["Mo", -10.98, -7.83, 1.56], ["Mo", -9.43, -6.28, 0.0], ["Mo", -7.85, -4.73, -1.56], ["Mo", -6.28, -3.14, -3.13], ["Mo", -9.41, -9.42, 3.13], ["Mo", -7.85, -7.87, 1.54], ["Mo", -6.3, -6.28, -0.01], ["Mo", -4.74, -4.69, -1.57], ["Mo", -3.15, -3.15, -3.14], ["Mo", -11.01, -14.13, 7.84], ["Mo", -9.43, -12.57, 6.29], ["Mo", -7.88, -11.0, 4.68], ["Mo", -6.28, -9.42, 3.13], ["Mo", -4.71, -7.87, 1.57], ["Mo", -1.55, -4.69, -1.56], ["Mo", -7.86, -14.15, 7.86], ["Mo", -4.71, -10.98, 4.7], ["Mo", -3.16, -9.43, 3.13], ["Mo", -1.56, -7.85, 1.58], ["Mo", -0.02, -6.27, 0.01], ["Mo", -3.14, -12.56, 6.29], ["Mo", -1.56, -10.98, 4.73], ["Mo", -0.01, -9.43, 3.13], ["Mo", -0.02, -12.55, 6.3], ["Mo", 1.57, -10.99, 4.72], ["Mo", -14.14, -4.71, 1.58], ["Mo", -12.57, -6.26, 3.16], ["Mo", -11.01, -4.69, 1.57], ["Mo", -9.43, -3.14, 0.02], ["Mo", -12.59, -9.4, 6.3], ["Mo", -11.03, -7.85, 4.74], ["Mo", -7.86, -4.69, 1.55], ["Mo", -6.29, -3.14, 0.01], ["Mo", -11.02, -10.99, 7.84], ["Mo", -9.43, -9.41, 6.29], ["Mo", -7.85, -7.87, 4.71], ["Mo", -4.71, -4.68, 1.58], ["Mo", -3.16, -3.14, 0.02], ["Mo", -7.89, -10.99, 7.86], ["Mo", -4.69, -7.84, 4.72], ["Mo", -3.16, -6.26, 3.15], ["Mo", -1.56, -4.69, 1.59], ["Mo", 0.0, -3.15, 0.01], ["Mo", -0.01, -6.25, 3.12], ["Mo", -12.57, -3.14, 3.15], ["Mo", -12.59, -6.27, 6.29], ["Mo", -11.04, -4.68, 4.72], ["Mo", -9.43, -3.13, 3.15], ["Mo", -7.84, -1.58, 1.6], ["Mo", -7.86, -4.67, 4.72], ["Mo", -6.29, -3.12, 3.14], ["Mo", -4.71, -1.56, 1.58], ["Mo", -0.01, -0.02, 0.01]]}, "run_times": ["relaxations with the learned potential PET-MAD, and not DFT, 4 runs (200 atoms): 26 to 41 s each on 4 vCPUs (AMD EPYC).", "PBEsol relaxation, in VASP, 8 runs (200 atoms): 509 to 2,736 s each on 32 vCPUs (AMD EPYC, Intel Xeon).", "r²SCAN single point with optical matrix elements, in VASP, 6 runs (200 atoms): 2,181 to 4,333 s each on 32 vCPUs (AMD EPYC, Intel Xeon).", "PBEsol single point with optical matrix elements, in VASP, 6 runs (200 atoms): 1,168 to 3,847 s each on 32 vCPUs (AMD EPYC).", "LDA single point with optical matrix elements, in VASP, 6 runs (200 atoms): 1,130 to 3,424 s each on 32 vCPUs (AMD EPYC, Intel Xeon)."]}